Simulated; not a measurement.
{"formula": "LaZn", "space_group": "Pnma", "property": "relaxed structure and formation energy", "method": {"name": "r²SCAN", "program": "dft", "known_error": "On alloys and other crystals with few anions or none in our tests, it missed measured formation enthalpies by 0.05 eV per atom and volumes by 1.5% on average. Its competing phases and elements may have used any of our builds. Put on one zero, their energies agreed within 0.13 meV per atom in nine of ten, but about one magnetic run in fifty ended in another state."}, "notes": ["The hull is built from a list of measured and predicted phases of these elements, in the same method. Most of those were relaxed by a learned potential and then loosely by DFT, which in a few left the potential's cell as it was.", "The states at the Fermi level are averaged over about 0.1 eV.", "The formation energy is relative to double hcp La and hcp Zn."], "values": {"formation_energy_eV_per_atom": -0.298, "energy_above_hull_meV_per_atom": 31, "cohesive_energy_eV_per_atom": 3.0, "band_gap_eV": 0.0, "states_at_fermi_level_per_eV_per_atom": 0.59, "unenhanced_sommerfeld_coefficient_mJ_per_K2_per_mol_of_atoms": 1.4, "density_g_per_cm3": 6.44, "volume_Å3_per_atom": 26.34, "magnetic_order": "none", "dimensions_of_bonding": 3, "is_polar": false, "nearest_neighbours_Å": {"Zn–Zn": 2.84, "La–Zn": 3.13}, "neighbours": {"La": "7 Zn at 3.13 to 3.57 Å and 4 La (2 at 3.55 and 2 at 3.70 Å)", "Zn": "2 Zn at 2.84 Å (112° apart) and 7 La at 3.13 to 3.57 Å"}, "lowest_mixture_of_other_formulas": [{"formula": "LaZn2", "space_group": "Imma", "share_of_atoms": 0.5, "formation_energy_eV_per_atom": -0.4, "structure_is_from": "the Materials Project"}, {"formula": "La2Zn", "space_group": "I4/mmm", "share_of_atoms": 0.5, "formation_energy_eV_per_atom": -0.242, "structure_is_by_analogy": true}], "energy_above_that_mixture_meV_per_atom": 23}, "measured": ["Measured on LaZn (B2, Pm-3m): band gap 0 eV (a metal, no gap).", "Measured on LaZn (Pm-3m): formation enthalpy -60 kJ/mol (give or take 0.053, at 298 K, by solution calorimetry in tin).", "Measured on LaZn (Pm-3m): formation enthalpy -59.99 kJ/mol, or -0.3109 eV/atom (powder, 298 K, solution calorimetry in liquid tin).", "Measured on LaZn (Pm-3m): formation enthalpy -59.99 kJ/mol (powder, 298 K, solution calorimetry in liquid tin).", "Measured on LaZn (Pm-3m): volume 26.37 Å³/atom (diffraction)."], "structure": {"cell": {"a": 6.793, "b": 4.7, "c": 6.599}, "sites": [["La", "4c", 0.1413, 0.25, 0.1392], ["Zn", "4c", 0.0567, 0.25, 0.606]], "relaxed_in": "r²SCAN", "before_relaxation": {"source": "a calculated one from the Open Quantum Materials Database", "space_group": "Pnma", "cell": {"a": 6.374, "b": 4.899, "c": 6.453}, "sites": [["La", "4c", 0.1298, 0.25, 0.131], ["Zn", "4c", 0.0758, 0.25, 0.6141]]}}, "notes_on_the_results": {"notes": ["DFT reaches this structure both by itself and after a learned potential has taken the relaxation's first steps. No distortion of lower symmetry was looked for, except any that an order of spins or orbitals brings, so the crystal may be unstable against one.", "The crystal lies 31 meV per atom above another structure of this formula, a measured one (COD 9008827) in space group Pm-3m. That structure has a formation energy of −0.329 eV per atom and 26.5 Å³ per atom, and is listed with 2 atoms in its primitive cell. On its own mesh of k-points, that structure's gap is zero in r²SCAN.", "No lower state came from starting with parallel or opposed spins."]}, "run_times": {"relaxation_and_ground_state": ["The learned potential PET-MAD, first guess at the structure, which DFT may not use (8 atoms): 13 s on 4 vCPUs (AMD EPYC).", "r²SCAN single point, 12 runs (8 atoms): from 15 s (48 k-points, spin-polarised) to 1.8 min (160 k-points, spin-polarised, light settings) on 4 vCPUs (Intel Xeon), summing to 7.3 min.", "r²SCAN single point, 2 runs (16 atoms, spin-polarised, light settings): 20 s (90 k-points) and 33 s (72 k-points) on 16 vCPUs (Intel Xeon).", "r²SCAN relaxation, 3 runs (8 atoms, 200 k-points): from 6 s (3 steps) to 48 s (spin-polarised, 14 steps) on 16 vCPUs, summing to 99 s.", "r²SCAN relaxation (8 atoms, 72 k-points, 5 steps): 18 s on 4 vCPUs (Intel Xeon).", "r²SCAN single point with band energies (8 atoms, 210 k-points, bands at 206 k-points): 11 s on 16 vCPUs (Intel Xeon).", "Together these used 75 vCPU-minutes."]}}